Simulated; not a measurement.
{"formula": "NiMoO4", "space_group": "Cmcm", "property": "infrared spectrum", "method": {"name": "r²SCAN+U (U = 2.4 eV on Ni and 2.7 eV on Mo), from the harmonic vibrations at Γ and the Born charges, with those charges from Berry phases, and with the electronic permittivity in HSE06", "program": "dft", "known_error": "In our tests of r²SCAN on 200 measured infrared and Raman lines of 41 crystals, half of the frequencies were within 1.6% and nine in ten within 7%, soft ones worst, but no intensity was compared with a measurement; none of those tests was on a magnet."}, "notes": ["In our tests HSE06's electronic permittivity was 5% below the measured one in MnO, and 7 to 25% below PBEsol+U's in four oxides.", "By symmetry, the optical modes are 5Ag + 4B1g + 2B2g + 4B3g, seen in Raman spectra alone; 5B1u + 6B2u + 4B3u, seen in infrared spectra alone; and 3Au, seen in neither.", "Only a few kinds of bond are examined in naming a mode's motion, so it may also stretch others.", "The lines are at their harmonic, transverse frequencies. Stability away from Γ wasn't calculated. Intensities are areas, averaged over directions and for a mole of the formula as it's written. A relative one has the largest as 100, and is null where symmetry forbids the line. Brackets give the direction of the field that is absorbed. Only the main shares of the kinetic energy are given.", "The remaining notes are on the crystal's structure and ground state.", "In our tests on oxides of divalent Mn or Ni, the gap in r²SCAN with a U was mostly too narrow, by up to 1.8 eV.", "r²SCAN+U can choose the wrong magnetic order, or give one to a crystal that really has none."], "structure": {"cell": {"a": 5.697, "b": 8.578, "c": 6.228}, "sites": [["Ni", "4a", 0, 0, 0], ["Mo", "4c", 0, 0.3547, 0.25], ["O", "8f", 0, 0.2356, 0.0249], ["O", "8g", 0.2414, 0.9777, 0.25]], "relaxed_in": "r²SCAN+U (U = 2.4 eV on Ni and 2.7 eV on Mo)", "starting_structure": "a calculated one from the Open Quantum Materials Database"}, "values": {"infrared_active_lines": 15, "strongest_line_cm-1": 738, "its_intensity_km_per_mol": 1400, "total_intensity_km_per_mol": 3993, "highest_polar_longitudinal_frequency_cm-1": 993, "lines": [{"frequency_cm-1": 116, "symmetry": "B3g", "relative_intensity": null, "raman_active": true, "kinetic_energy": "Mo 61%, O 39%", "motion": "shifts MoO₄ groups"}, {"frequency_cm-1": 141, "symmetry": "B1g", "relative_intensity": null, "raman_active": true, "kinetic_energy": "Mo 71%, O 29%", "motion": "shifts MoO₄ groups"}, {"frequency_cm-1": 158, "symmetry": "B1u (∥ c)", "relative_intensity": 0, "raman_active": false, "kinetic_energy": "Ni 59%, O 40%"}, {"frequency_cm-1": 166, "symmetry": "Ag", "relative_intensity": null, "raman_active": true, "kinetic_energy": "Mo 71%, O 29%", "motion": "shifts MoO₄ groups"}, {"frequency_cm-1": 175, "symmetry": "B1u (∥ c)", "relative_intensity": 0, "raman_active": false, "kinetic_energy": "Ni 66%, Mo 26%"}, {"frequency_cm-1": 180, "symmetry": "Au", "relative_intensity": null, "raman_active": false, "kinetic_energy": "Ni 92%"}, {"frequency_cm-1": 188, "symmetry": "B1g", "relative_intensity": null, "raman_active": true, "kinetic_energy": "O 99%", "motion": "turns MoO₄ groups"}, {"frequency_cm-1": 209, "symmetry": "B3u (∥ a)", "relative_intensity": 4, "raman_active": false, "kinetic_energy": "O 62%, Ni 32%", "motion": "turns MoO₄ groups"}, {"frequency_cm-1": 217, "symmetry": "Au", "relative_intensity": null, "raman_active": false, "kinetic_energy": "O 94%", "motion": "turns MoO₄ groups"}, {"frequency_cm-1": 238, "symmetry": "B2u (∥ b)", "relative_intensity": 5, "raman_active": false, "kinetic_energy": "Ni 81%"}, {"frequency_cm-1": 246, "symmetry": "B2g", "relative_intensity": null, "raman_active": true, "kinetic_energy": "O 100%", "motion": "turns MoO₄ groups"}, {"frequency_cm-1": 264, "symmetry": "B3u (∥ a)", "relative_intensity": 6, "raman_active": false, "kinetic_energy": "O 46%, Ni 34%, Mo 20%", "motion": "stretches Ni–O"}, {"frequency_cm-1": 268, "symmetry": "B2u (∥ b)", "relative_intensity": 0, "raman_active": false, "kinetic_energy": "Ni 75%, Mo 20%"}, {"frequency_cm-1": 305, "symmetry": "B3g", "relative_intensity": null, "raman_active": true, "kinetic_energy": "O 82%, Mo 18%", "motion": "turns MoO₄ groups"}, {"frequency_cm-1": 309, "symmetry": "B3u (∥ a)", "relative_intensity": 8, "raman_active": false, "kinetic_energy": "O 84%", "motion": "bends MoO₄ groups"}, {"frequency_cm-1": 317, "symmetry": "B1u (∥ c)", "relative_intensity": 5, "raman_active": false, "kinetic_energy": "O 62%, Ni 36%", "motion": "turns MoO₄ groups"}, {"frequency_cm-1": 351, "symmetry": "Ag", "relative_intensity": null, "raman_active": true, "kinetic_energy": "O 98%", "motion": "bends MoO₄ groups"}, {"frequency_cm-1": 363, "symmetry": "B2g", "relative_intensity": null, "raman_active": true, "kinetic_energy": "O 100%", "motion": "bends MoO₄ groups"}, {"frequency_cm-1": 364, "symmetry": "B2u (∥ b)", "relative_intensity": 9, "raman_active": false, "kinetic_energy": "O 82%", "motion": "bends MoO₄ groups"}, {"frequency_cm-1": 366, "symmetry": "Ag", "relative_intensity": null, "raman_active": true, "kinetic_energy": "O 94%", "motion": "bends MoO₄ groups"}, {"frequency_cm-1": 378, "symmetry": "B1u (∥ c)", "relative_intensity": 12, "raman_active": false, "kinetic_energy": "O 80%", "motion": "bends MoO₄ groups"}, {"frequency_cm-1": 379, "symmetry": "B1g", "relative_intensity": null, "raman_active": true, "kinetic_energy": "O 94%", "motion": "bends MoO₄ groups"}, {"frequency_cm-1": 380, "symmetry": "Au", "relative_intensity": null, "raman_active": false, "kinetic_energy": "O 97%", "motion": "bends MoO₄ groups"}, {"frequency_cm-1": 394, "symmetry": "B2u (∥ b)", "relative_intensity": 5, "raman_active": false, "kinetic_energy": "O 92%", "motion": "bends MoO₄ groups"}, {"frequency_cm-1": 399, "symmetry": "B3g", "relative_intensity": null, "raman_active": true, "kinetic_energy": "O 98%", "motion": "bends MoO₄ groups"}, {"frequency_cm-1": 726, "symmetry": "B1g", "relative_intensity": null, "raman_active": true, "kinetic_energy": "O 79%, Mo 21%", "motion": "stretches Mo–O antisymmetrically"}, {"frequency_cm-1": 738, "symmetry": "B3u (∥ a)", "relative_intensity": 100, "raman_active": false, "kinetic_energy": "O 78%, Mo 22%", "motion": "stretches Mo–O antisymmetrically"}, {"frequency_cm-1": 793, "symmetry": "B2u (∥ b)", "relative_intensity": 57, "raman_active": false, "kinetic_energy": "O 87%", "motion": "stretches Mo–O"}, {"frequency_cm-1": 795, "symmetry": "Ag", "relative_intensity": null, "raman_active": true, "kinetic_energy": "O 84%, Mo 16%", "motion": "stretches Mo–O antisymmetrically"}, {"frequency_cm-1": 872, "symmetry": "B1u (∥ c)", "relative_intensity": 55, "raman_active": false, "kinetic_energy": "O 81%, Mo 19%", "motion": "stretches Mo–O antisymmetrically"}, {"frequency_cm-1": 916, "symmetry": "B3g", "relative_intensity": null, "raman_active": true, "kinetic_energy": "O 80%, Mo 20%", "motion": "stretches Mo–O antisymmetrically"}, {"frequency_cm-1": 947, "symmetry": "Ag", "relative_intensity": null, "raman_active": true, "kinetic_energy": "O 96%", "motion": "stretches Mo–O"}, {"frequency_cm-1": 953, "symmetry": "B2u (∥ b)", "relative_intensity": 19, "raman_active": false, "kinetic_energy": "O 95%", "motion": "stretches Mo–O"}]}, "ground_state": {"method": "r²SCAN+U", "program": "dft", "energy_above_hull_meV_per_atom": 11, "magnetic_order": "antiferromagnetic"}, "notes_on_the_results": {"notes": ["The Born charges, as means over directions and each element's atoms, are 2.42 for Ni, 4.29 for Mo and −1.68 for O. A line's dipole needn't follow from the mean Born charges, since their principal values run from −3.72 to −0.66 for O.", "The remaining notes are on the crystal's structure and ground state.", "The crystal lies 11 meV per atom above another structure of this formula, one from the Materials Project in space group P2/c."]}, "run_times": {"this_property": ["r²SCAN+U finite-difference Γ-point phonons with their ground state (12 atoms, 60 k-points, spin-polarised): 5.7 min on 16 vCPUs (AMD EPYC).", "r²SCAN+U single point with Berry-phase polarisation, 6 runs (12 atoms, 100 k-points, spin-polarised): 61 s to 1.7 min each on 4 vCPUs (AMD EPYC), summing to 8.4 min.", "r²SCAN+U single point with Berry-phase polarisation, 8 runs (12 atoms, 100 k-points, spin-polarised): 36 to 45 s each on 16 vCPUs (AMD EPYC), summing to 5.2 min.", "HSE06 single point (12 atoms, 16 k-points, spin-polarised): 17 s on 16 vCPUs (AMD EPYC).", "HSE06 DFPT permittivity and Born charges with their ground state (12 atoms, 16 k-points, spin-polarised): 7.0 min on 16 vCPUs (AMD EPYC).", "Together these used 5.4 vCPU-hours."]}}